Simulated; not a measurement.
{"formula": "AlBr3", "space_group": "P2_1/c", "property": "relaxed structure and ground state", "method": {"name": "r²SCANh", "program": "dft", "in_general": "The crystal is relaxed with density functional theory in a plane-wave PAW code, using r²SCANh, a hybrid of r²SCAN with a tenth of exact exchange, with spin. DFT starts from a learned potential's guess (PET-MAD or PET-OMat) where that lies near the starting structure, and from the starting structure too where the guess goes far. A few collinear magnetic orders are tried wherever a moment survives, and the relaxation keeps the starting symmetry unless such an order lowers it. All this is at 0 K, for perfectly ordered crystals, without zero-point energy, spin–orbit coupling, a Hubbard U or long-range dispersion forces. Here r²SCAN relaxes each crystal first and searches its magnetic orders. r²SCANh then relaxes it again on a coarser k-mesh, and its energy is corrected to the usual mesh by the change that r²SCAN shows between the two. That leaves an error of about 2 meV per atom in an insulator, and up to 20 in a metal. Where both functionals give a crystal no moments and a gap of over 0.15 eV, and r²SCAN shows that the coarser mesh displaces its structure, that is corrected in the same way."}, "structure": {"cell": {"a": 7.586, "b": 7.218, "c": 10.45, "beta": 97}, "sites": [["Al", "4e", 0.1969, 0.091, 0.0507], ["Br", "4e", 0.0801, 0.5684, 0.355], ["Br", "4e", 0.2496, 0.1117, 0.509], ["Br", "4e", 0.4018, 0.5831, 0.6673]], "relaxed_in": "r²SCANh", "starting_structure": "a measured one from the Crystallography Open Database", "before_relaxation": {"space_group": "P2_1/c", "cell": {"a": 7.525, "b": 7.095, "c": 10.301, "beta": 96.45}, "sites": [["Al", "4e", 0.1975, 0.0918, 0.0508], ["Br", "4e", 0.0815, 0.5686, 0.3537], ["Br", "4e", 0.2499, 0.1075, 0.5096], ["Br", "4e", 0.4007, 0.5847, 0.6676]]}}, "values": {"volume_Å3_per_atom": 35.5, "density_g_per_cm3": 3.12, "formation_energy_eV_per_atom": -1.29, "band_gap_eV": 5.43, "least_direct_gap_eV": 5.43, "magnetic_order": "none"}, "measured": ["Measured at 293 K: a = 7.525 Å, b = 7.095 Å, c = 10.301 Å and β = 96.45° (Acta Chemica Scandinavica, 1997; COD 1557154). The relaxed volume is 3.9% larger. In the measured cell, the relaxed fractional coordinates put every atom within 0.03 Å of its measured place."], "notes_on_the_results": {"notes": ["Relaxed AlBr₃: space group P2_1/c, 16 atoms in the primitive cell, 35.50 Å³ per atom, 3.12 g/cm³", "Neighbours: Al has 4 Br (2 at 2.24, 1 at 2.42 and 1 at 2.43 Å) [AlBr₄ tetrahedron, angles 94 to 121°]. Br1 has 2 Al at 2.42 and 2.43 Å (86° apart). Br2 has 1 Al at 2.24 Å. Br3 has 1 Al at 2.24 Å. The shortest Al–Al distance is 3.32 Å.", "The strongest bonds, judged by their lengths, form separate Al₂Br₆ groups, and the shortest contact between those is Al–Br at 4.02 Å.", "Formation energy: −1.290 eV per atom, from fcc Al (space group Fm-3m) and solid Br₂ (space group Cmce).", "Magnetism: no moments.", "r²SCAN had relaxed the crystal to 35.51 Å³ per atom.", "Band gap (r²SCANh): 5.43 eV, direct, at Γ. On this structure r²SCAN's gap is 4.77 eV, and direct."]}, "run_times": {"this_calculation": ["r²SCAN single point, 2 runs (16 atoms): 9 s (8 k-points) and 16 s (18 k-points, spin-polarised) on 4 vCPUs (Intel Xeon).", "r²SCAN single point (16 atoms, 75 k-points): 5 s on 16 vCPUs (AMD EPYC).", "r²SCAN relaxation, 2 runs (16 atoms): 6 s (75 k-points, 2 steps) and 8 s (18 k-points, 7 steps) on 16 vCPUs (Intel Xeon).", "r²SCANh relaxation (16 atoms, 8 k-points, 4 steps): 28 s on 16 vCPUs (Intel Xeon).", "r²SCAN single point with band energies (16 atoms, 18 k-points, bands at 55 k-points): 6 s on 16 vCPUs (AMD EPYC).", "r²SCAN single point with band energies (16 atoms, 18 k-points, bands at 5 k-points): 13 s on 4 vCPUs (Intel Xeon).", "r²SCANh single point (16 atoms, 12 k-points): 8 s on 16 vCPUs (AMD EPYC).", "Together these used 19 vCPU-minutes."]}}